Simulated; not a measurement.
{"formula": "GaN", "space_group": "P6_3mc", "property": "a structure, formation energy and energy above competing phases from up to four learned potentials", "method": {"name": "a look by learned potentials, starting from the crystal as relaxed in r²SCAN", "program": "UPET 0.3.1; MACE 0.3.16; ASE 3.30", "run_in": "the learned potential PET-MAD", "as_run": ["Learned potentials relaxed the crystal again, with its symmetry kept, so the structure and all values here come from their relaxations and not from DFT's. They give no moments and no gap. This is PET-MAD's structure."], "in_general": "Up to four learned potentials, and not DFT, relax the crystal, its elements and its likeliest competing phases: PET-MAD 1.6 and PET-OMATPES, which learned r²SCAN, and PET-OMat and MACE-MPA-0, which learned PBE. The first that suits it gives the values. None has dispersion or tells magnetic orders apart. For nine in ten dense, nonmagnetic crystals, volume was within 1% of r²SCAN's, and energy above competing phases within 25 meV per atom. ASE relaxes each structure, and our own scripts compare their energies. A gas is taken as a solid, with a fixed correction to r²SCAN's gas in the potentials that learned that functional."}, "notes": ["potential | learned from | space group | volume (Å³ per atom) | formation energy (eV per atom) | height above the lowest mixture (meV per atom) | height above the formula's lowest other listed structure (meV per atom)", "Fixed settings of the potentials' relaxations of a crystal and its competing phases, unless a run says otherwise: BFGS moves the atoms and the cell together, in steps of up to 0.15 Å, until the forces are under 0.003 eV/Å or ten energies in a row lie within 0.04 meV per atom. It stops after 300 steps, or fewer in a cell of over 20 atoms, and has then settled only if its energy moved by under 2 meV per atom in the last fifth of those steps."], "structure": {"cell": {"a": 3.183, "c": 5.183}, "sites": [["Ga", "2b", "1/3", "2/3", 0], ["N", "2b", "1/3", "2/3", 0.3769]], "relaxed_in": "r²SCAN", "starting_structure": "a calculated one from the Materials Project"}, "values": {"volume_in_a_learned_potential_at_its_own_relaxed_structure_in_Å³_per_atom": 11.37, "formation_energy_in_a_learned_potential_at_its_own_relaxed_structures_in_eV_per_atom": -0.647, "energy_above_competing_phases_in_a_learned_potential_at_its_own_relaxed_structures_in_meV_per_atom": -639}, "notes_on_the_results": {"notes": ["Learned potentials relaxed the crystal again, with its symmetry kept, so the structure and all values here come from their relaxations and not from DFT's. They give no moments and no gap. This is PET-MAD's structure.", "Relaxed GaN: space group P6_3mc, 4 atoms in the primitive cell, 11.37 Å³ per atom, 6.11 g/cm³", "{\"group\": \"P6_3mc\", \"cell\": {\"a\": 3.182, \"c\": 5.186}, \"sites\": [[\"Ga\", \"2b\", \"1/3\", \"2/3\", 0], [\"N\", \"2b\", \"1/3\", \"2/3\", 0.3767]]}", "Neighbours: Ga has 4 N at 1.95 Å [GaN₄ tetrahedron]. N has 4 Ga at 1.95 Å. The shortest Ga–Ga distance is 3.18 Å.", "PET-MAD | r²SCAN | P6_3mc | 11.37 | −0.647 | −639 | −3", "PET-OMATPES | r²SCAN | P6_3mc | 11.43 | −0.634 | −626 | −6", "PET-OMat | PBE | P6_3mc | 11.76 | −0.461 | −461 | −3", "MACE-MPA-0 | PBE | P6_3mc | 11.68 | −0.478 | −478 | −13", "Each potential's energies are on its own scale. It relaxed the elements too, and the listed phase that was likeliest to compete: one other structure of this formula. In PET-MAD the energy above these competing phases is −639 meV per atom, which is the height above the mixture. The crystal lies within 5 meV per atom of the lowest other listed structure in that potential, which counts as a tie.", "In each potential, the lowest mixture is 50% elemental Ga (space group Cmce) and 50% elemental N (based on a solid in space group Pa-3, relaxed from P2_13), by atoms. In each potential, the formula's lowest other listed structure is GaN (from the Materials Project, space group F-43m).", "Relaxing the crystal took 2 steps in PET-MAD, 2 steps in PET-OMATPES (from PET-MAD's result), 4 steps in PET-OMat and 7 steps in MACE-MPA-0."]}, "run_times": {"this_calculation": ["The learned potentials MACE-MPA-0, PET-MAD, PET-OMat and PET-OMATPES, relaxation in each, 6 runs: from 11 s (4 atoms) to 20 s (8 atoms) on 4 vCPUs (Intel Xeon), summing to 93 s."]}}